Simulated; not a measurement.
{"formula": "KPb2Cl5", "space_group": "P2_1/c", "property": "the gap and the moments in a hybrid functional", "method": {"name": "a hybrid functional, starting from the crystal as relaxed in r²SCAN+rVV10", "program": "dft", "settings": {"hybrid": "PBE0"}, "run_in": "PBE0", "as_run": ["The DFT code calculated the crystal as relaxed in r²SCAN+rVV10, with no atom moved, in PBE0, which has 25% exact exchange at every range, with the rest of exchange and correlation from PBE."], "in_general": "Bands and any moments are made self-consistent in the hybrid from the ground state's magnetic order, with atoms held and without spin–orbit coupling. The less a crystal screens, the more exact exchange it needs. In our tests against 125 nonmagnetic solids' measured gaps, HSE06 was mostly nearer where PBE0 gave under 5 eV, which averaged 0.5 too wide. PBE0 was nearer above. Beyond 6.5 eV both fell short. The DFT code gives the levels and the moments, and our own scripts find the band edges among them.", "caveats": ["Spin–orbit coupling, which is left out, may narrow this gap. In our tests on 186 insulators with lead, pooled over methods from PBE and r²SCAN to hybrids and G₀W₀, it took 0.3 eV off the gap in the median, and up to 1.4."]}, "notes": ["The DFT code calculated the crystal as relaxed in r²SCAN+rVV10, with no atom moved, in PBE0, which has 25% exact exchange at every range, with the rest of exchange and correlation from PBE."], "structure": {"cell": {"a": 8.81, "b": 7.871, "c": 12.409, "beta": 89.98}, "sites": [["K", "4e", 0.0088, 0.0513, 0.3302], ["Pb", "4e", 0.2449, 0.5689, 0.4931], ["Pb", "4e", 0.5065, 0.0124, 0.3248], ["Cl", "4e", 0.0422, 0.1786, 0.0843], ["Cl", "4e", 0.2638, 0.6891, 0.7222], ["Cl", "4e", 0.2702, 0.156, 0.8113], ["Cl", "4e", 0.2747, 0.5386, 0.9988], ["Cl", "4e", 0.4571, 0.1671, 0.0978]], "relaxed_in": "r²SCAN+rVV10", "starting_structure": "a measured one from the Crystallography Open Database"}, "values": {"band_gap_by_PBE0_in_eV": 5.29}, "notes_on_the_results": {"notes": ["Band gap (PBE0): 5.29 eV, indirect, from Γ to a point near k = (0.06, 0.39, 0.33). The least direct gap is 5.43 eV, at a point near k = (0.12, 0.21, 0.14). Spin–orbit coupling, which is left out, may narrow this gap. In our tests on 186 insulators with lead, pooled over methods from PBE and r²SCAN to hybrids and G₀W₀, it took 0.3 eV off the gap in the median, and up to 1.4. r²SCAN+rVV10's own gap is 4.03 eV, and its least direct gap is 4.16 eV. Here k is in the reciprocal axes of the conventional cell."]}, "run_times": {"this_calculation": ["PBE0 single point with band energies (32 atoms, 8 k-points, bands at 6 k-points): 5.3 min on 32 vCPUs (Intel Xeon)."]}}